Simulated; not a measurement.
{"material": "amorphous B₇₂Si₂₀C₈ at 2.234 g/cm³", "family": "covalent amorphous films", "design": {"base": "B", "second": "C", "second_percent": 8, "third": "Si", "third_percent": 20, "fourth": null, "fourth_percent": 0, "packing": 91}, "nominal_atomic_percent": {"B": 72.0, "C": 8.0, "Si": 20.0}, "method": "One cell of this glass, which learned potentials quenched from the melt and DFT then relaxed. One cell's values scatter about the glass's. Springs hindered gas molecules from forming while it was hot, and where there is Si they also hinder any O from bonding to C or H. The density is an input. So fast a quench leaves far more dangling bonds than a real film has, and the composition may really crystallise or unmix. VASP then calculated the cells in r²SCAN+rVV10 at one k-point, without spin. A cell counts as relaxed if no force is over 0.15 eV/Å. A learned potential proposes how the ions follow a strain or a field, and directions in which it slides are pinned. That can leave one cell's modulus a fifth too high. The moduli are Voigt's averages, an upper bound. Neighbours are counted within 0.4 Å of the sum of their covalent radii but not across four-membered rings, and their means are over the atoms other than hydrogen. The mean bond length averages each kind of bond's median, and leaves out bonds to hydrogen. The formation energy is from the elements' crystals and molecules, whose runs had their own cutoff and k-meshes, with no correction. The electrons' responses are plain r²SCAN's. The spectrum is of independent electrons on a finer mesh, with the empty bands raised by HSE06's shift. The index is at 633 nm, from ε∞ in a finite field, with that spectrum's dispersion. A defect's absorption can pull a cell's index below √ε∞.", "check_against_measurements": {"summary": "Against measurements on deposited films, at their measured densities, this method's mean error, and its root-mean-square error in a change, were: Young's modulus 15% high and 31% (9 cases, and 4 with no value); index 31% high and 76% (10 cases, and 7 with no value); dielectric constant κ 4% low and 23% (13 cases, and 1 with no value). Over amorphous materials of all sorts, they were 1% high and 2% for 50 bond lengths, and 1% high and 13% for 53 coordination numbers. The index did no better than predicting no change. No formation energy or thermal conductivity was compared.", "properties": {"Young's modulus": {"bar": "missed, with an error in a change of 31%, against a bar of 22% and 143% for predicting no change", "least_change_taken_as_resolved": "37%"}, "dielectric constant κ": {"bar": "missed, with an error in a change of 23%, against a bar of 15% and 40% for predicting no change", "least_change_taken_as_resolved": "27%"}, "mean bond length": {"bar": "missed, with an error in a change of 2.7% among films, against a bar of 2% and 22% for predicting no change", "least_change_taken_as_resolved": "4%"}, "mean coordination number": {"bar": "missed, with an error in a change of 13% (15% among films), against a bar of 10% and 69% for predicting no change", "least_change_taken_as_resolved": "17%"}}, "failed": {"refractive index": "an error in a change of 76%, against a bar of 3.5% and 18% for predicting no change"}}, "atoms_in_the_cell": {"B": 72, "C": 8, "Si": 20}, "density_g_per_cm3": 2.234, "youngs_modulus_gpa": 189.627, "mean_coordination": 5.04, "mean_bond_length_angstrom": 1.885, "formation_energy_ev_per_atom": 0.304, "pressure_gpa": -7.341, "bulk_modulus_gpa": 103.05, "shear_modulus_gpa": 79.454, "failures": [], "structure_from_the_learned_potential": {"cubic_cell_side_angstrom": 10.22, "positions_angstrom": {"B": [[1.375, 9.861, 4.107], [0.245, 4.599, 8.187], [2.769, 9.27, 6.808], [6.387, 8.844, 3.942], [5.944, 0.457, 0.135], [9.435, 3.246, 7.63], [0.179, 7.986, 9.227], [8.426, 3.345, 0.269], [0.439, 7.0, 1.043], [0.946, 1.068, 3.068], [7.932, 3.673, 6.747], [5.188, 4.281, 10.111], [4.138, 8.578, 1.247], [7.588, 5.945, 4.718], [4.892, 8.62, 4.828], [9.529, 9.467, 9.874], [5.875, 5.466, 4.372], [10.053, 1.705, 8.595], [0.089, 9.289, 5.07], [6.742, 2.696, 4.173], [0.795, 8.16, 3.807], [9.752, 0.359, 3.85], [2.639, 2.935, 8.381], [5.881, 3.397, 6.933], [9.962, 8.259, 2.012], [9.864, 0.665, 1.964], [0.983, 8.735, 0.497], [6.044, 9.555, 5.561], [8.537, 4.602, 5.162], [9.83, 3.393, 9.325], [3.524, 0.034, 1.786], [8.676, 6.841, 1.569], [7.367, 4.413, 3.741], [9.568, 1.786, 4.75], [4.119, 8.559, 9.685], [1.035, 9.185, 7.711], [2.544, 0.29, 3.191], [0.585, 7.651, 7.347], [6.499, 10.021, 2.847], [4.618, 1.292, 1.065], [2.217, 7.654, 6.858], [6.821, 2.274, 5.938], [8.013, 5.599, 6.472], [0.639, 3.779, 6.606], [4.573, 1.119, 9.493], [5.289, 9.8, 8.937], [6.63, 0.668, 6.38], [1.648, 1.396, 7.965], [3.107, 0.859, 0.264], [2.424, 4.742, 0.388], [5.328, 9.966, 1.638], [6.381, 9.616, 7.388], [6.776, 3.782, 0.264], [1.561, 5.757, 1.471], [5.296, 3.075, 5.268], [0.497, 2.144, 1.737], [2.42, 6.765, 2.672], [8.898, 2.122, 1.553], [3.382, 10.045, 9.102], [5.722, 8.871, 0.24], [1.561, 4.082, 9.294], [1.96, 4.318, 7.572], [2.247, 6.824, 5.401], [5.192, 4.834, 6.08], [3.402, 5.854, 1.441], [9.47, 8.753, 3.732], [5.677, 3.854, 3.599], [2.698, 9.331, 0.417], [6.613, 4.954, 7.286], [8.219, 2.916, 5.031], [2.076, 2.689, 6.759], [6.404, 6.124, 5.996]], "C": [[9.885, 9.559, 1.16], [9.033, 0.544, 9.025], [2.241, 10.163, 7.958], [3.868, 7.205, 2.108], [1.793, 7.054, 4.038], [3.907, 4.536, 0.83], [10.063, 9.154, 6.658], [8.757, 8.071, 9.068]], "Si": [[3.469, 10.023, 5.042], [1.443, 2.127, 10.028], [4.99, 3.246, 1.734], [3.275, 5.559, 6.688], [9.486, 6.344, 7.772], [8.467, 9.447, 7.753], [7.84, 1.313, 3.038], [4.686, 2.885, 8.589], [0.504, 4.095, 2.349], [8.436, 4.775, 1.966], [5.041, 7.121, 3.559], [3.849, 7.415, 8.074], [5.595, 7.825, 6.625], [7.771, 1.343, 10.18], [7.407, 7.48, 0.058], [6.399, 5.551, 9.202], [0.2, 1.777, 6.55], [7.928, 7.507, 3.455], [0.083, 3.866, 4.678], [3.558, 2.077, 5.476]]}}, "structure_relaxed_by_dft": {"cubic_cell_side_angstrom": 10.22, "positions_angstrom": {"B": [[1.468, 9.795, 4.152], [0.272, 4.629, 8.145], [2.705, 9.282, 6.904], [6.368, 8.881, 4.0], [5.878, 0.467, 0.116], [9.46, 3.262, 7.593], [0.112, 8.098, 9.132], [8.459, 3.383, 0.231], [0.404, 7.001, 1.147], [0.833, 1.165, 3.296], [7.985, 3.658, 6.711], [5.162, 4.205, 10.121], [4.119, 8.584, 1.278], [7.657, 5.932, 4.735], [4.873, 8.626, 4.866], [9.429, 9.584, 9.929], [5.896, 5.415, 4.344], [10.03, 1.756, 8.57], [0.092, 9.375, 5.06], [6.801, 2.619, 4.132], [0.722, 8.19, 3.796], [9.572, 0.358, 3.813], [2.657, 2.939, 8.361], [5.909, 3.326, 6.925], [10.004, 8.309, 2.029], [9.884, 0.673, 2.059], [0.976, 8.629, 0.529], [6.172, 9.411, 5.67], [8.596, 4.588, 5.118], [9.853, 3.447, 9.293], [3.479, 0.053, 1.807], [8.637, 6.866, 1.561], [7.424, 4.376, 3.74], [9.749, 1.818, 4.684], [4.07, 8.536, 9.705], [0.928, 9.227, 7.799], [2.503, 0.42, 3.229], [0.583, 7.714, 7.142], [6.44, 9.987, 2.822], [4.576, 1.292, 1.049], [2.355, 7.623, 6.855], [6.975, 2.168, 5.907], [8.018, 5.566, 6.449], [0.671, 3.808, 6.576], [4.519, 1.107, 9.465], [5.214, 9.782, 8.943], [6.913, 0.509, 6.386], [1.636, 1.435, 7.981], [3.05, 0.846, 0.278], [2.422, 4.766, 0.394], [5.284, 9.975, 1.64], [6.203, 9.592, 7.401], [6.785, 3.84, 0.235], [1.603, 5.801, 1.521], [5.364, 2.936, 5.283], [0.463, 2.168, 1.771], [2.482, 6.801, 2.725], [8.914, 2.189, 1.525], [3.338, 10.014, 9.099], [5.688, 8.887, 0.247], [1.577, 4.123, 9.288], [1.972, 4.316, 7.572], [2.187, 6.754, 5.422], [5.239, 4.733, 6.032], [3.445, 5.862, 1.469], [9.407, 8.776, 3.758], [5.747, 3.825, 3.595], [2.661, 9.293, 0.432], [6.659, 4.887, 7.277], [8.307, 2.932, 5.011], [2.091, 2.706, 6.741], [6.424, 6.065, 5.967]], "C": [[9.847, 9.595, 1.172], [8.992, 0.621, 9.046], [2.158, 10.19, 7.983], [3.913, 7.204, 2.146], [1.776, 7.12, 4.048], [3.896, 4.525, 0.868], [10.054, 9.21, 6.636], [8.711, 8.186, 9.024]], "Si": [[3.39, 9.959, 5.063], [1.394, 2.169, 10.005], [4.98, 3.223, 1.763], [3.256, 5.501, 6.623], [9.53, 6.336, 7.656], [8.49, 9.59, 7.691], [7.811, 1.194, 2.959], [4.683, 2.867, 8.578], [0.518, 4.136, 2.321], [8.468, 4.786, 1.964], [5.113, 7.128, 3.58], [4.071, 7.085, 8.29], [5.547, 7.719, 6.63], [7.693, 1.427, 10.17], [7.388, 7.525, 0.034], [6.226, 5.667, 9.103], [0.244, 1.811, 6.525], [7.928, 7.479, 3.478], [0.158, 3.918, 4.628], [3.563, 2.034, 5.427]]}}, "run_times": ["melt and quenches on learned NEPs in LAMMPS, and an anneal on PET-MAD-S 1.6, 6 runs (100 atoms): 2,619 to 3,613 s each on 4 vCPUs (AMD EPYC, Intel Xeon).", "r²SCAN+rVV10 relaxation in VASP, 6 runs (100 atoms): 374 to 924 s each on 16 vCPUs (AMD EPYC).", "r²SCAN response to a field in VASP, 2 runs (100 atoms): 621 to 1,176 s each on 16 vCPUs (AMD EPYC, Intel Xeon).", "r²SCAN+rVV10 force constants in VASP, 2 runs (100 atoms): 407 to 590 s each on 16 vCPUs (AMD EPYC).", "r²SCAN+rVV10 elastic constants in VASP, 6 runs (100 atoms): 467 to 1,937 s each on 16 vCPUs (AMD EPYC, Intel Xeon).", "HSE06 levels in VASP, 4 runs (100 atoms): 60 to 88 s each on 16 vCPUs (AMD EPYC, Intel Xeon).", "r²SCAN optical spectrum in VASP, 4 runs (100 atoms): 132 to 252 s each on 16 vCPUs (AMD EPYC).", "r²SCAN response to a field in VASP, with no result, 2 runs: 35 to 2,140 s each on 16 vCPUs (AMD EPYC, Intel Xeon)."]}